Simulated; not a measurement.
{"formula": "Co4Nb2O9", "space_group": "P-3c1", "property": "the electronic and static permittivities, Born charges and optical vibrations at Γ", "method": {"name": "the dielectric response, starting from the crystal as relaxed in PBE+U (U = 3.32 eV on Co)", "program": "our DFT code", "run_in": "PBE+U", "as_run": ["Our DFT code calculated the response to a field and the vibrations at Γ by perturbation theory in PBE+U, for the relaxed crystal, in its magnetic order."], "by_quantity": ["birefringence: PBE+U, of the electrons alone, at long wavelengths; in size", "refractive index: PBE+U, of the electrons alone, at long wavelengths"], "in_general": "Perturbation theory gives the electronic permittivity and, except in most magnets, the Born charges. Where it can't take the ground state's functional, another stands in. Harmonic vibrations give the ions' part. Against measurements, r²SCAN's electronic permittivity was typically 5% off (HSE06's 2%), at worst 31% high or 66% low, and the top frequency 3%. Across 120 crystals, r²SCAN's static permittivity was typically 4% off below 20, and 21% above. Our DFT code gives the electrons' response and force constants. A repeat uses VASP. Our own scripts take slopes where runs give only forces or Berry phases, impose symmetry and sum rules, find the modes, and apply Gonze and Lee's formulas."}, "notes": ["Our DFT code calculated the response to a field and the vibrations at Γ by perturbation theory in PBE+U, for the relaxed crystal, in its magnetic order."], "values": {"electronic_permittivity": 5.74, "static_permittivity": 22.2, "refractive_index": 2.397, "birefringence": 0.107, "lowest_optical_vibration_at_Γ_in_cm⁻¹": 51, "highest_vibration_at_Γ_without_the_longitudinal_shift_in_cm⁻¹": 749, "highest_vibration_at_Γ_with_the_longitudinal_shift_in_cm⁻¹": 749}, "structure": {"cell": {"a": 5.23, "c": 14.262}, "sites": [["Co", "4d", "1/3", "2/3", 0.0157], ["Co", "4d", "1/3", "2/3", 0.3044], ["Nb", "4c", 0, 0, 0.1417], ["O", "6f", 0.2867, 0, 0.25], ["O", "12g", 0.0216, 0.3392, 0.9158]], "relaxed_in": "PBE+U (U = 3.32 eV on Co)", "starting_structure": "a measured one from the Crystallography Open Database"}, "notes_on_the_results": {"notes": ["Electronic permittivity ε∞, with the ions held: 5.91 in the plane of a and b and 5.41 along c, with a mean of 5.74. Well below the gap and above the vibrations, the mean gives a refractive index of 2.397, and the birefringence is 0.107, with the lower index for a field along c.", "Born charges in e, as means over directions: Co1 +2.67, Co2 +2.27 (principal values +1.86, +2.48 and +2.48), Nb +6.14, O1 −2.50 (principal values −3.16, −2.77 and −1.57), O2 −2.44 (principal values −4.23, −1.78 and −1.32).", "Static permittivity, with the ions free and the cell held: 21.1 in the plane of a and b and 24.5 along c, with a mean of 22.2. Of the 16.5 that the ions add to the mean, 2.67 comes from the vibration at 242 cm⁻¹ (kinetic energy 66% O and 33% Nb), 2.46 from that at 233 cm⁻¹ (67% O and 31% Co) and 2.05 from that at 200 cm⁻¹ (80% Co and 18% O). The lowest vibration that adds 0.1 or more is at 51 cm⁻¹ (40% Nb, 39% Co and 21% O), and adds 1.30. The polar vibrations' mean frequency, weighted by what each adds and taken over inverse squares, is 145 cm⁻¹.", "Optical vibrations at Γ, without the longitudinal shift, run from 51 to 749 cm⁻¹, and number 87. The lowest one's kinetic energy is 40% Nb, 39% Co and 21% O, and the highest one's 95% O. With the field that a long polar wave brings, the polar vibrations reach 732 cm⁻¹ at most, so the highest frequency is still the 749 of one that isn't polar."]}, "run_times": {"this_calculation": ["Our DFT code, PBE+U DFPT Γ-point phonons, permittivity and Born charges with their ground state (30 atoms, 50 k-points, 72-point k-mesh for the field's response in a reduced basis, spin-polarised): 90 min on 16 vCPUs (Intel Xeon)."]}}